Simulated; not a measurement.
{"formula": "Cr2P3TeO12", "space_group": "Cc", "property": "band gap", "method": {"name": "HSE06, without phonons or spin–orbit coupling, but for the values that name the coupling", "program": "dft", "known_error": "In our tests on 44 magnetic insulators of 3d metals, HSE06 missed the measured gap, mostly an edge of absorption, by 0.7 eV on average, and was usually too wide."}, "notes": ["The least direct gap is taken within one spin.", "That is with the moments along c, and is only an estimate, since a magnet's band edges may be other states in the two methods.", "Coordinates of k are in the reciprocal axes of the conventional cell.", "The remaining notes are on the crystal's structure and ground state.", "r²SCAN+U can choose the wrong magnetic order, or give one to a crystal that really has none."], "caution": "The crystal's structure or ground state is in some doubt; see the notes after the results.", "structure": {"cell": {"a": 14.691, "b": 8.459, "c": 8.726, "beta": 122.79}, "sites": [["Cr", "4a", 0, 0.2469, 0], ["Cr", "4a", 0.2047, 0.2514, 0.6169], ["P", "4a", 0.1018, 0.4592, 0.8013], ["P", "4a", 0.2405, 0.115, 0.2896], ["P", "4a", 0.462, 0.3851, 0.8219], ["Te", "4a", 0.3608, 0.2348, 0.0747], ["O", "4a", 0.0128, 0.3423, 0.7962], ["O", "4a", 0.0342, 0.45, 0.1254], ["O", "4a", 0.0578, 0.181, 0.4963], ["O", "4a", 0.1476, 0.188, 0.1171], ["O", "4a", 0.1589, 0.45, 0.4772], ["O", "4a", 0.187, 0.3486, 0.8066], ["O", "4a", 0.2472, 0.1523, 0.4637], ["O", "4a", 0.2489, 0.0628, 0.7742], ["O", "4a", 0.3438, 0.1921, 0.3013], ["O", "4a", 0.3613, 0.3076, 0.8077], ["O", "4a", 0.4548, 0.4344, 0.3367], ["O", "4a", 0.4607, 0.3551, 0.6499]], "relaxed_in": "r²SCAN+U (U = 1 eV on Cr)", "starting_structure": "a calculated one from the Materials Project"}, "values": {"band_gap_eV": 2.04, "gap_type": "between opposite spins", "valence_top_at": "zone-boundary point k = (1, 0, 0)", "conduction_bottom_at": "Γ", "least_direct_gap_eV": 2.31, "least_direct_gap_at": "Γ", "band_gap_with_spin_orbit_eV": 1.87, "sizes_of_the_largest_moments_within_atomic_spheres_μB": {"Cr": 2.4, "Te": 0.2}}, "ground_state": {"method": "r²SCAN+U", "program": "dft", "energy_above_hull_meV_per_atom": 94, "band_gap_eV": 1.23, "band_gap_with_spin_orbit_eV": 1.05, "magnetic_order": "ferrimagnetic"}, "notes_on_the_results": {"notes": ["The valence top is in the majority spin, and the conduction bottom in the other.", "The gap with spin–orbit coupling is HSE06's, less the 0.17 eV that the coupling takes from the gap in r²SCAN+U on this structure.", "The remaining notes are on the crystal's structure and ground state.", "The crystal's relaxation began in space group R-3c with 36 atoms in the primitive cell, and didn't keep that symmetry.", "The ground state's band edges weren't searched for again with spin–orbit coupling, so its gap with that may be too wide."]}, "run_times": {"this_property": ["HSE06 single point with band energies (36 atoms, 16 k-points, bands at 4 k-points, spin-polarised): 2.4 min on 16 vCPUs (AMD EPYC)."]}}